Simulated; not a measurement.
{"property": "hyperfine couplings of a paramagnetic defect, as ESR and ENDOR would see them", "host": "silicon", "formula": "Si", "defect": "C on a site of Si next to Zn on a site of Si", "symbol": "C_Si–Zn_Si", "charge": -1, "spin_S": "1/2", "method": "Every coupling is calculated by DFT, and not measured, in the plane-wave PAW program VASP 6.6.1 (a patched build), with the tensors as in Szász, Hornos, Marsman and Gali (Phys. Rev. B 88, 075202). Each is under its method's name: the screened hybrid HSE06; DD-PBE0, an unscreened hybrid with a share of 1/ε∞ = 0.089 of exact exchange (with ε∞ from HSE06 in our DFT code); the meta-GGA r²SCAN; or the GGA PBEsol. With less exact exchange a trapped carrier tends to spread further. The cell has 216 sites, on r²SCAN's lattice from our DFT code, with the Γ point alone, a cutoff of 400 eV and the PAW files C, Si_GW and Zn_GW. The starting structure and the spin came from an earlier search over sites, shapes and spins, in r²SCAN and HSE06 in our DFT code. That state was first relaxed more tightly in HSE06 in that program. HSE06 relaxed it at that spin, aiming at forces under 0.05 eV/Å. Each method was then made self-consistent at that one structure and spin, from HSE06's orbitals. To show the one k-point's error, which is probably smaller in the hybrids, PBEsol was also run on a 2×2×2 Monkhorst–Pack mesh. The contact term includes VASP's perturbative term for the core's polarisation at C, which VASP finds with a GGA's potential in every method. It leaves out the frozen core's polarisation at Si and Zn. The calculation is scalar-relativistic, with no spin–orbit coupling, and so has no g shift and no orbital term. It has no vibrations either. Nuclear spins, moments and abundances are from EasySpin's table, after Stone (IAEA INDC(NDS)-0658 and 0650). For Zn the quadrupole moment is from Stone's later table (INDC(NDS)-0833).", "lab_check": "For nuclei other than transition-metal guests' own, the method passed its check against 73 measured couplings of 45 centres: HSE06's median error in a coupling's size was 7%, with 65 within 30%. DD-PBE0's was 7%, r²SCAN's 10% and PBEsol's 19%. HSE06's median error in 16 measured quadrupole couplings' sizes was 8%, and 58 of 71 centres had the point group of their source's model. Signs weren't checked, and many of the measured values were read from abstracts or from others' tables. Another 8 measured centres have no finished calculation.", "known_error": "In tests in HSE06 on a few centres, the largest coupling of the atom with the most spin changed by up to 7% in a cell twice as large (5 centres, in SiC, AlN, Si₃N₄ and HfO₂), by up to 3% with a higher cutoff and finer grids (9 centres), and by under 1% when relaxed further (10). In the first two of those tests, weaker couplings changed by up to 11% and 6%. All of those were at the Γ point. For five more centres in smaller cells of InGaZnO₄, In₂O₃ and ZnO, three of them at a mean-value point, the higher cutoff and finer grids changed none by over 4%. In narrower gaps the spin reaches further, and the errors are larger: for Se⁺ in Si, in PBEsol, 512 sites on a mesh changed the nearest Si's coupling by about 20%, and a weaker one by over a factor of two. Each PAW file was tested on a few small radicals or free ions, against all-electron X2C in PySCF in the same functional, with the coupling's operator by our own code. Each isotope below has VASP's error in a for the worst test with s-like spin, and for the worst with pure p or d spin, whose a comes from polarisation alone, where there was such a test. Those errors are percentages of the all-electron HSE06 value, and a positive one lies on the side away from zero. With p or d spin, much of r²SCAN's and PBEsol's difference from HSE06 in a is this error in the core's treatment, so b and the atoms' spins compare the functionals more fairly. The field gradients weren't tested in that way. Quadrupole couplings of B, Zn, Ga, Ge and In may be somewhat off. Searching 61 defects again, with three times the random moves, found a lower state at 7 of their 183 stable charges (4%).", "definitions": "Couplings are for H = S·A·I, with the state's whole spin S, and include the sign of the isotope's magnetic moment. The isotropic part a is the contact term. The axial part b is half of the dipolar principal value of largest size, so an axial tensor has a + 2b along its axis and a − b across it. At g = 2, 28.0 MHz splits a line by 1 mT. Vzz is the electric field gradient's principal value of largest size, and η is |Vxx − Vyy|/|Vzz|. In the methods other than HSE06, b and Vzz are from the principal values whose axes lie nearest to HSE06's. An atom's spin is the net spin, in electrons, of all the space that is nearer to it than to any other atom, so a vacancy's is shared among its neighbours. The parts by angular momentum are those within its PAW sphere, which misses much of a diffuse orbital and can take in some of a neighbour's. Places are in Å from the defect's middle. They and the axes are in the Cartesian frame of the primitive cell below. A small v is a vacancy.", "notes": ["In PBEsol on the mesh a level is partly filled, or a filled one lies above an empty one, so there the state isn't a gapped ground state at this spin.", "The energy changes little in HSE06 as the spin is shared otherwise among its atoms, so a real centre may share it otherwise, or show an average."], "structure_in_HSE06": {"in_words": "One Zn lies 0.48 Å from a 4-fold site of Si, with 1 C at 2.12 Å and 3 Si at 2.44 to 2.61 Å. One C lies on a 4-fold site of Si, with 3 Si at 1.93 to 1.94 Å and 1 Zn at 2.12 Å. Those two atoms are 2.12 Å apart.", "atoms_as_element_x_y_z_spin": ["Zn -0.60 0.60 -0.64 0.12", "C 0.60 -0.60 0.64 0.01", "Si -0.64 -1.66 1.69 0.00", "Si 1.66 0.64 1.69 0.00", "Si 1.65 -1.65 -0.59 0.00", "Si -2.25 -0.43 -2.11 0.06", "Si 0.43 2.25 -2.11 0.06", "Si -2.26 2.26 0.48 0.32"]}, "spin_on_all_atoms_by_element": {"HSE06": {"C": 0.01, "Si": 0.88, "Zn": 0.12}, "DD-PBE0": {"C": 0.01, "Si": 0.88, "Zn": 0.11}, "r²SCAN": {"C": 0.01, "Si": 0.89, "Zn": 0.11}, "PBEsol": {"C": 0.01, "Si": 0.9, "Zn": 0.09}, "PBEsol on the mesh": {"C": 0.01, "Si": 0.89, "Zn": 0.1}}, "isotopes": {"⁶⁷Zn": {"I": "5/2", "γ/2π_MHz/T": 2.669, "Q_barn": 0.122, "natural_abundance_percent": 4.1, "tests_on_radicals": {"with s-like spin": {"all_electron_a_in_HSE06_MHz": 577, "VASP's_error_percent": {"HSE06": -2, "r²SCAN": -1, "PBEsol": 0}}, "VASP's_error_in_b_in_HSE06_percent": 3}}, "¹³C": {"I": "1/2", "γ/2π_MHz/T": 10.708, "natural_abundance_percent": 1.07, "tests_on_radicals": {"with s-like spin": {"all_electron_a_in_HSE06_MHz": 288, "VASP's_error_percent": {"HSE06": 1, "r²SCAN": 9, "PBEsol": 5}}, "with pure p spin": {"all_electron_a_in_HSE06_MHz": 83.2, "VASP's_error_percent": {"HSE06": 5, "r²SCAN": 40, "PBEsol": 19}}, "VASP's_error_in_b_in_HSE06_percent": 3}}, "²⁹Si": {"I": "1/2", "γ/2π_MHz/T": -8.465, "natural_abundance_percent": 4.6832, "tests_on_radicals": {"with s-like spin": {"all_electron_a_in_HSE06_MHz": -416, "VASP's_error_percent": {"HSE06": 1, "r²SCAN": -5, "PBEsol": 2}}, "with pure p spin": {"all_electron_a_in_HSE06_MHz": -145, "VASP's_error_percent": {"HSE06": 3, "r²SCAN": -15, "PBEsol": 8}}, "VASP's_error_in_b_in_HSE06_percent": -1}}}, "about_the_shells": "No symmetry was imposed on the runs. The approximate point group has those of the crystal's operations that keep the nearby atoms within 0.07 Å (0.2 Å in a flexible network, if its bonds match), and the main spins and their couplings within 15%, in HSE06 or on a mesh if one was run. Spins and tensors are averaged over it, since the supercell and its k-point often have less symmetry than the defect. Where they split like nuclei by more than that, the group found is too low. A shell is the nuclei of one element that lie about as far from the defect's middle and whose principal values match within about 5% of the largest, by symmetry or by chance. Its values are their mean, and its place, neighbours and axis are those of one of them. Only the defect's own atoms, those with the most spin and the most strongly coupled are given, and none that lies nearly as close to the defect's image in the next cell. The values are for one frozen structure, whose spin can be gathered on fewer atoms than ESR finds. A real centre that hops or tunnels between like distortions shows their average, and one on another of the host's sites may differ.", "approximate_point_group": "Cs", "shells": [{"nucleus": "⁶⁷Zn", "count": 1, "role": "the defect's own", "place_Å": "-0.60 0.60 -0.64", "from_the_nearest_atom_with_the_most_spin_Å": 2.61, "neighbours": "1 C at 2.12 Å and 3 Si at 2.44 to 2.61 Å", "spin_on_each_atom": {"HSE06": 0.119, "DD-PBE0": 0.107, "r²SCAN": 0.106, "PBEsol": 0.092, "PBEsol on the mesh": 0.101}, "spin_in_its_sphere_in_HSE06": {"s": -0.003, "p": 0.046, "d": 0.011}, "isotropic_a_MHz": {"HSE06": -17.2, "DD-PBE0": -11.1, "r²SCAN": -12.6, "PBEsol": -2.63, "PBEsol on the mesh": -3.61}, "axial_b_MHz": {"HSE06": 8.57, "DD-PBE0": 7.8, "r²SCAN": 7.95, "PBEsol": 6.56, "PBEsol on the mesh": 6.17}, "principal_values_in_HSE06_MHz": [-26.0, -25.5, -0.04], "axis_of_b_in_HSE06": "-0.46 0.46 0.77", "quadrupole_coupling_eQVzz/h_MHz": {"HSE06": 27.2, "DD-PBE0": 25.0, "r²SCAN": 25.1, "PBEsol": 22.2, "PBEsol on the mesh": 21.2}, "η_in_HSE06": 0.3}, {"nucleus": "¹³C", "count": 1, "role": "the defect's own", "place_Å": "0.60 -0.60 0.64", "from_the_nearest_atom_with_the_most_spin_Å": 4.04, "neighbours": "3 Si at 1.93 to 1.94 Å and 1 Zn at 2.12 Å", "spin_on_each_atom": {"HSE06": 0.006, "DD-PBE0": 0.008, "r²SCAN": 0.008, "PBEsol": 0.009, "PBEsol on the mesh": 0.008}, "spin_in_its_sphere_in_HSE06": {"p": 0.003}, "isotropic_a_MHz": {"HSE06": -3.06, "DD-PBE0": -2.3, "r²SCAN": -0.69, "PBEsol": -1.49, "PBEsol on the mesh": -1.74}, "core's_part_of_a_in_HSE06_MHz": -0.75, "axial_b_MHz": {"HSE06": 1.12, "DD-PBE0": 1.17, "r²SCAN": 1.26, "PBEsol": 1.21, "PBEsol on the mesh": 0.81}, "principal_values_in_HSE06_MHz": [-4.34, -4.03, -0.82], "axis_of_b_in_HSE06": "-0.50 0.50 0.70"}, {"nucleus": "²⁹Si", "count": 1, "role": "the one with the most spin in HSE06", "place_Å": "-2.26 2.26 0.48", "neighbours": "3 Si at 2.35 Å and 1 Zn at 2.61 Å", "spin_on_each_atom": {"HSE06": 0.323, "DD-PBE0": 0.274, "r²SCAN": 0.283, "PBEsol": 0.218, "PBEsol on the mesh": 0.213}, "spin_in_its_sphere_in_HSE06": {"s": 0.02, "p": 0.124, "d": 0.001}, "isotropic_a_MHz": {"HSE06": -165, "DD-PBE0": -137, "r²SCAN": -162, "PBEsol": -116, "PBEsol on the mesh": -112}, "axial_b_MHz": {"HSE06": -40.3, "DD-PBE0": -34.2, "r²SCAN": -35.1, "PBEsol": -26.8, "PBEsol on the mesh": -25.8}, "principal_values_in_HSE06_MHz": [-246, -126, -124], "axis_of_b_in_HSE06": "-0.56 0.56 0.60"}, {"nucleus": "²⁹Si", "count": 2, "place_Å": "0.43 2.25 -2.11", "from_the_nearest_atom_with_the_most_spin_Å": 3.74, "neighbours": "3 Si at 2.33 to 2.36 Å and 1 Zn at 2.44 Å", "spin_on_each_atom": {"HSE06": 0.056, "DD-PBE0": 0.053, "r²SCAN": 0.053, "PBEsol": 0.047, "PBEsol on the mesh": 0.056}, "spin_in_its_sphere_in_HSE06": {"s": 0.004, "p": 0.021, "d": 0.002}, "isotropic_a_MHz": {"HSE06": -35.1, "DD-PBE0": -28.9, "r²SCAN": -34.8, "PBEsol": -24.1, "PBEsol on the mesh": -30.2}, "axial_b_MHz": {"HSE06": -6.8, "DD-PBE0": -6.31, "r²SCAN": -6.32, "PBEsol": -5.42, "PBEsol on the mesh": -6.27}, "principal_values_in_HSE06_MHz": [-48.7, -28.9, -27.8], "axis_of_b_in_HSE06": "-0.60 -0.38 0.70"}, {"nucleus": "²⁹Si", "count": 2, "place_Å": "-4.97 2.25 3.21", "from_the_nearest_atom_with_the_most_spin_Å": 3.85, "neighbours": "4 Si at 2.36 to 2.37 Å", "spin_on_each_atom": {"HSE06": 0.035, "DD-PBE0": 0.034, "r²SCAN": 0.035, "PBEsol": 0.032, "PBEsol on the mesh": 0.031}, "spin_in_its_sphere_in_HSE06": {"s": 0.002, "p": 0.015, "d": 0.001}, "isotropic_a_MHz": {"HSE06": -18.9, "DD-PBE0": -16.7, "r²SCAN": -21.4, "PBEsol": -15.9, "PBEsol on the mesh": -16.6}, "axial_b_MHz": {"HSE06": -5.02, "DD-PBE0": -4.82, "r²SCAN": -4.91, "PBEsol": -4.37, "PBEsol on the mesh": -3.99}, "principal_values_in_HSE06_MHz": [-29.0, -14.2, -13.6], "axis_of_b_in_HSE06": "-0.59 0.52 0.62"}, {"nucleus": "²⁹Si", "count": 2, "place_Å": "1.80 0.94 -3.53", "from_the_nearest_atom_with_the_most_spin_Å": 5.85, "neighbours": "4 Si at 2.36 Å", "spin_on_each_atom": {"HSE06": 0.036, "DD-PBE0": 0.036, "r²SCAN": 0.036, "PBEsol": 0.034, "PBEsol on the mesh": 0.033}, "spin_in_its_sphere_in_HSE06": {"s": 0.002, "p": 0.014, "d": 0.001}, "isotropic_a_MHz": {"HSE06": -18.2, "DD-PBE0": -16.0, "r²SCAN": -20.3, "PBEsol": -15.1, "PBEsol on the mesh": -17.8}, "axial_b_MHz": {"HSE06": -4.77, "DD-PBE0": -4.77, "r²SCAN": -4.82, "PBEsol": -4.52, "PBEsol on the mesh": -3.91}, "principal_values_in_HSE06_MHz": [-27.7, -13.7, -13.1], "axis_of_b_in_HSE06": "-0.56 0.53 0.63"}, {"nucleus": "²⁹Si", "count": 1, "place_Å": "-4.97 4.97 0.50", "from_the_nearest_atom_with_the_most_spin_Å": 3.84, "neighbours": "4 Si at 2.36 to 2.37 Å", "spin_on_each_atom": {"HSE06": 0.025, "DD-PBE0": 0.025, "r²SCAN": 0.025, "PBEsol": 0.024, "PBEsol on the mesh": 0.022}, "spin_in_its_sphere_in_HSE06": {"s": 0.002, "p": 0.011, "d": 0.001}, "isotropic_a_MHz": {"HSE06": -13.1, "DD-PBE0": -11.7, "r²SCAN": -15.3, "PBEsol": -11.0, "PBEsol on the mesh": -11.4}, "axial_b_MHz": {"HSE06": -3.66, "DD-PBE0": -3.61, "r²SCAN": -3.69, "PBEsol": -3.38, "PBEsol on the mesh": -3.05}, "principal_values_in_HSE06_MHz": [-20.4, -9.59, -9.34], "axis_of_b_in_HSE06": "-0.57 0.57 0.59"}, {"nucleus": "²⁹Si", "count": 2, "place_Å": "-3.59 0.89 1.84", "from_the_nearest_atom_with_the_most_spin_Å": 2.35, "neighbours": "4 Si at 2.35 to 2.37 Å", "spin_on_each_atom": {"HSE06": 0.032, "DD-PBE0": 0.031, "r²SCAN": 0.028, "PBEsol": 0.03, "PBEsol on the mesh": 0.03}, "spin_in_its_sphere_in_HSE06": {"s": 0.001, "p": 0.008, "d": 0.003}, "isotropic_a_MHz": {"HSE06": -4.92, "DD-PBE0": -4.79, "r²SCAN": -6.73, "PBEsol": -5.29, "PBEsol on the mesh": -7.47}, "axial_b_MHz": {"HSE06": -3.51, "DD-PBE0": -3.33, "r²SCAN": -3.2, "PBEsol": -3.02, "PBEsol on the mesh": -2.88}, "principal_values_in_HSE06_MHz": [-11.9, -2.09, -0.73], "axis_of_b_in_HSE06": "-0.67 -0.26 0.70"}], "agreement_between_methods": {"about": "Each is against HSE06. The overlap is 1 − Σ|s − s′|/Σ(|s| + |s′|) over all atoms, and is 1 where their spins are the same. The counts and the mean are over the shells above that have a principal value of 5 MHz or more in HSE06, and the mean is of the changes' sizes, in the principal value whose axis lies nearest to that of HSE06's largest.", "DD-PBE0": {"overlap_of_the_atoms'_spins": 0.93, "shells_with_the_same_sign_of_a": "7 of 7", "same_strongest_shell": true, "mean_change_in_the_largest_principal_value_percent": 12}, "r²SCAN": {"overlap_of_the_atoms'_spins": 0.93, "shells_with_the_same_sign_of_a": "7 of 7", "same_strongest_shell": true, "mean_change_in_the_largest_principal_value_percent": 9}, "PBEsol": {"overlap_of_the_atoms'_spins": 0.84, "shells_with_the_same_sign_of_a": "7 of 7", "same_strongest_shell": true, "mean_change_in_the_largest_principal_value_percent": 24}}, "host_crystal": {"space_group": "Fd-3m", "primitive_cell_Å": ["0.0000 2.7221 -2.7221", "-2.7221 -2.7221 0.0000", "0.0000 2.7221 2.7221"], "supercell_matrix": [[-3, -6, -3], [-3, 0, 3], [-3, 0, -3]], "nearest_image_Å": 16.3}, "run_times": ["a rough start in PBEsol or PBEsol+U, an HSE06 relaxation, and the couplings in HSE06 and then in the three other methods, and in PBEsol on a mesh, in VASP (216 atoms): 3,720 s on 32 vCPUs (Intel Xeon)."]}